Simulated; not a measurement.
{"formula": "CaZr4O9", "space_group": "C2/m", "property": "Seebeck coefficient against doping and temperature", "of": {"carriers": "electrons"}, "method": {"name": "Boltzmann equation at a constant relaxation time, on r²SCAN's bands with spin–orbit coupling", "program": "The DFT code and BoltzTraP2 26.3.1", "known_error": "In our only tests with gaps over 1 eV in r²SCAN, on three oxides and TiCoSb, whose gaps reach 2.2 eV, it fell short of all 14 measured coefficients, typically by a third. Our checks add no k-points between the lines that a note describes, so a value can occasionally be off by several times what they show, above all where many bands cross near an edge, as in a supercell."}, "notes": ["Each mass is that of one parabolic band with as many electrons and the same conductivity or Seebeck coefficient.", "While one sign of carrier conducts, the coefficient depends on how the relaxation time changes with energy, and not on its length. The second set of values has scattering in proportion to the density of states, which in doped crystals missed measurements by more, nearly always falling short, and sometimes had the wrong sign.", "The highest power factor is sought among the dopings of 10¹⁷ to 10²¹ per cm³ that give the coefficient the carriers' own sign, and leave the Fermi level within 0.5 eV of the gap.", "Doping only moves the Fermi level in the static crystal's bands, which is crude at 10²¹ per cm³. Phonon drag and polarons are left out, and whether the crystal can be so doped or so heated isn't calculated.", "The remaining notes are on the crystal's structure and ground state.", "The gap in r²SCAN is typically 20 to 30% too narrow, by our tests."], "caution": "Some of these results are doubtful; see the notes after them.", "structure": {"cell": {"a": 32.681, "b": 3.473, "c": 6.134, "beta": 92.28}, "sites": [["Ca", "2a", 0, 0, 0], ["Ca", "2d", 0, 0.5, 0.5], ["Zr", "4i", 0.0873, 0, 0.6688], ["Zr", "4i", 0.1919, 0, 0.3962], ["Zr", "4i", 0.2934, 0, 0.1161], ["Zr", "4i", 0.3951, 0, 0.8257], ["O", "4i", 0.0263, 0, 0.6928], ["O", "4i", 0.0727, 0, 0.0606], ["O", "4i", 0.1286, 0, 0.3949], ["O", "4i", 0.182, 0, 0.7578], ["O", "4i", 0.2301, 0, 0.1196], ["O", "4i", 0.2842, 0, 0.4764], ["O", "4i", 0.3314, 0, 0.8397], ["O", "4i", 0.39, 0, 0.1828], ["O", "4i", 0.4318, 0, 0.5612]], "relaxed_in": "r²SCAN", "starting_structure": "a calculated one from the Alexandria database"}, "values": {"net_doping_per_cm3": [1e+18, 1e+19, 1e+20, 1e+21], "seebeck_coefficient_microvolt_per_K": {"300 K": [-540, -341, -147, -22], "600 K": [-606, -408, -212, -42], "900 K": [-643, -445, -247, -58]}, "seebeck_coefficient_with_scattering_by_density_of_states_microvolt_per_K": {"300 K": [-530, -331, -135, -46], "600 K": [-594, -396, -201, -72], "900 K": [-644, -446, -252, -89]}, "seebeck_coefficient_by_axis_microvolt_per_K": {"best conducting": {"300 K": [-543, -344, -151, -24], "600 K": [-613, -414, -219, -46], "900 K": [-651, -452, -255, -62]}, "second": {"300 K": [-527, -328, -130, 32], "600 K": [-571, -372, -170, 39], "900 K": [-591, -392, -190, 32]}, "third": {"300 K": [-428, -228, null, null], "600 K": [null, null, null, null], "900 K": [null, null, null, null]}}, "conductivity_over_relaxation_time_1e18_per_ohm_m_s": {"300 K": [0.021, 0.21, 2.1, 16], "600 K": [0.02, 0.2, 1.9, 16], "900 K": [0.019, 0.19, 1.9, 16]}, "conductivity_over_relaxation_time_by_axis_1e18_per_ohm_m_s": {"best conducting": {"300 K": [0.051, 0.51, 5.0, 47], "600 K": [0.05, 0.5, 4.9, 47], "900 K": [0.049, 0.49, 4.9, 47]}, "second": {"300 K": [0.012, 0.12, 1.1, 2.0], "600 K": [0.0097, 0.096, 0.88, 2.0], "900 K": [0.0075, 0.074, 0.68, 2.0]}, "third": {"300 K": [7.3e-06, 6.7e-05, null, null], "600 K": [null, null, null, null], "900 K": [null, null, null, null]}}, "fermi_level_above_the_conduction_band_bottom_eV": {"300 K": [-0.11, -0.05, 0.03, 0.28], "600 K": [-0.26, -0.14, 0.0, 0.29], "900 K": [-0.42, -0.24, -0.05, 0.29]}, "conductivity_mass_in_electron_masses": {"300 K": [1.3, 1.3, 1.4, 1.7], "600 K": [1.4, 1.4, 1.4, 1.7], "900 K": [1.5, 1.5, 1.5, 1.7]}, "seebeck_mass_in_electron_masses": {"300 K": [1.4, 1.4, 1.3, 0.73], "600 K": [1.2, 1.2, 1.1, 0.7], "900 K": [1.1, 1.1, 1.0, 0.66]}, "highest_power_factor_over_relaxation_time_1e10_W_per_m_K2_s": {"300 K": 4.5, "600 K": 9.2, "900 K": 13}, "doping_at_that_power_factor_per_cm3": {"300 K": 8e+19, "600 K": 2e+20, "900 K": 2e+20}, "seebeck_coefficient_at_that_power_factor_microvolt_per_K": {"300 K": -166, "600 K": -165, "900 K": -173}, "gap_of_these_bands_eV": 2.38}, "ground_state": {"method": "r²SCAN", "program": "dft", "energy_above_hull_meV_per_atom": 102, "magnetic_order": "none"}, "notes_on_the_results": {"notes": ["The bands have a gap of 2.38 eV, against a gap of 2.38 eV without spin–orbit coupling.", "The sums count the calculated bands' states within 1.2 eV of the band edges, with BoltzTraP2's limit on the Fermi function's argument (fd._FD_XMAX) set to 60. For the second set, our script finds the mean squared velocity at each energy in bins of 0.005 meV, on up to eight randomly shifted k-meshes.", "BoltzTraP2 interpolated the bands from 505 k-points that symmetry leaves distinct, and misses further points near the edges by about 1 meV. The crystal's lattice planes lie up to 16.3 Å apart, so each k-point near a band edge was put on a line of 16 across the zone, at right angles to those planes. As a check, the sums were repeated with lines of half as many, and with a Fourier series that is smoother from one line to the next, each time with other random shifts. That changes the given tables of Seebeck coefficients and conductivities by 5% or less, with a coefficient's size taken as at least 86 μV/K and at most 500. Any that it changes by over 5%, or doesn't give, is null, as is an axis's coefficient wherever its conductivity is. So is any mass or power factor that rests on one, or itself changes by over 10%, or whose best doping isn't settled.", "The values without an axis are for grains of all orientations side by side. In so low a symmetry the axes are the conductivity's principal ones, which are found anew at each doping and temperature. It can conduct under 5% as well along the second and along the third as it does at best, so the coefficient there is of little use.", "The remaining notes are on the crystal's structure and ground state.", "Another structure of this formula, one from the Materials Project in space group C2/c, lies 98 meV per atom below the crystal."]}, "run_times": {"this_property": ["r²SCAN+SOC single point with band energies, 2 runs (28 atoms, 49 k-points): 27 s (bands at 43 k-points) and 76 s (bands at 82 k-points) on 16 vCPUs.", "r²SCAN+SOC single point with band energies, 3 runs (28 atoms, 49 k-points, bands at 138 k-points): 76 s to 2.3 min each on 16 vCPUs, summing to 5.8 min.", "BoltzTraP2, band interpolation and Boltzmann transport, 3 runs (28 atoms, 18 bands): from 37 s (257 irreducible k-points) to 81 s (505 irreducible k-points) on 4 vCPUs (AMD EPYC), summing to 3.2 min.", "Together these used 2.2 vCPU-hours."]}}